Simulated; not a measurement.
{"formula": "ScInO2Cl2", "space_group": "Pmm2", "property": "spin–orbit splittings at the band edges", "method": {"name": "r²SCAN with spin–orbit coupling", "program": "dft", "known_error": "In our tests on 11 semiconductors with no atom heavier than tellurium, r²SCAN's split-off energies were typically 5% under the measured ones (in Carrier and Wei, arXiv:cond-mat/0403409), while its gaps are usually too narrow, and its spin splittings have had only one test against measurement (Sakano et al., arXiv:1205.3005)."}, "notes": ["The bands, and so the gap, were made self-consistent with spin–orbit coupling, with no atom moved.", "Coordinates of k are in the reciprocal axes of the conventional cell.", "The remaining notes are on the crystal's structure and ground state.", "The gap in r²SCAN+rVV10 is typically 20 to 30% too narrow, by our tests."], "structure": {"cell": {"a": 3.508, "b": 3.999, "c": 8.078}, "sites": [["Sc", "1a", 0, 0, 0], ["In", "1d", 0.5, 0.5, 0.2425], ["O", "1b", 0, 0.5, 0.0706], ["O", "1c", 0.5, 0, 0.1567], ["Cl", "1b", 0, 0.5, 0.4644], ["Cl", "1c", 0.5, 0, 0.777]], "relaxed_in": "r²SCAN+rVV10", "starting_structure": "a calculated one from the Open Quantum Materials Database"}, "values": {"r²SCAN_gap_without_the_coupling_eV": 3.86, "r²SCAN_gap_with_the_coupling_eV": 3.86, "valence_top_at": "zone-boundary point k = (0.5, 0.5, 0)", "conduction_bottom_at": "Γ", "valence_spin_splitting_meV": 0, "valence_spin_splitting_coefficient_α_eV_Å": "under 0.05", "conduction_spin_splitting_meV": 0, "conduction_spin_splitting_coefficient_α_eV_Å": "under 0.05"}, "ground_state": {"method": "r²SCAN+rVV10", "program": "dft", "energy_above_hull_meV_per_atom": 52, "magnetic_order": "none"}, "notes_on_the_results": {"notes": ["Without the coupling, neither edge is a threefold level that lies clear of the other bands, so no split-off energy is given.", "Spins at the valence edge: the band's two branches lie within 1 meV of each other. Near the zone-boundary point k = (0.5, 0.5, 0) they have no splitting that is linear in k, or one with a coefficient under 0.05 eV Å. The fit gives about 0.030, which is too small to be resolved here.", "Spins at the conduction edge: the band's two branches lie within 1 meV of each other. Near Γ they have no splitting that is linear in k, or one with a coefficient under 0.05 eV Å. The fit gives about 0.035, which is too small to be resolved here."]}, "run_times": {"this_property": ["r²SCAN single point, 2 runs (6 atoms): 8 s (80 k-points) and 17 s (336 k-points) on 4 vCPUs (Intel Xeon).", "r²SCAN single point with band energies, 3 runs (6 atoms, 80 k-points): from 9 s (bands at 7 k-points) to 20 s (bands at 111 k-points) on 4 vCPUs (Intel Xeon), summing to 39 s.", "r²SCAN+SOC single point with band energies (6 atoms, 80 k-points, with a search for the band edges over many further k-points): 15 s on 16 vCPUs (Intel Xeon).", "Together these used 8.3 vCPU-minutes."]}}